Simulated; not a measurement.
{"formula": "Tm2Cu(SO4)2(TeO3)2", "space_group": "P-1", "property": "electronic permittivity and Born charges", "method": {"name": "HSE06 perturbation theory, with the ions held, on the structure from r²SCAN, in its magnetic order", "program": "our DFT code", "known_error": "In our tests of HSE06 on 15 magnetic insulators, beside four in which it gave no value or didn't finish, the electronic permittivity was typically 6% from the measured one, and no crystal's mean error was much over 10%, except in two compounds of Eu, whose values were 20 and 51% too high, but no tested crystal had 4f in the core."}, "notes": ["The indices and the reflectance, at normal incidence, hold well below the gap and above the vibrations, and the polarisability is by Clausius and Mossotti's relation. A single permittivity is a mean over directions, and the single index and the reflectance follow from the mean electronic permittivity. The principal indices are listed lowest first, and the birefringence is their spread.", "Tensors have x along a and y in the plane of a and b, and a Born tensor is that of the atom at its site's listed position, with a row for each direction of the field. An element's sites are numbered in the structure's order.", "The structure's stability wasn't tested in HSE06.", "The values leave out spin–orbit coupling.", "The remaining notes are on the crystal's structure and ground state.", "Tm is calculated as trivalent, with its 4f electrons held in the core, so their moment and levels are left out. Its PAW file is pslibrary's, regenerated with an added f projector that was set by agreement with VASP.", "Tm's empty 4f level may really lie below the conduction band, and narrow the gap.", "The ground state's values with spin–orbit coupling are our DFT code's without it, plus the changes that VASP finds in r²SCAN, since our DFT code can't add it with our PAW files that hold 4f electrons in the core.", "r²SCAN can choose the wrong magnetic order, or give one to a crystal that really has none."], "caution": "The crystal's structure or ground state is in some doubt; see the notes after the results.", "structure": {"cell": {"a": 5.127, "b": 7.77, "c": 8.042, "alpha": 62.46, "beta": 74, "gamma": 85.08}, "sites": [["Tm", "2i", 0.0657, 0.251, 0.5212], ["Cu", "1a", 0, 0, 0], ["Te", "2i", 0.4934, 0.7253, 0.1554], ["S", "2i", 0.2586, 0.7471, 0.7483], ["O", "2i", 0.1441, 0.7423, 0.9379], ["O", "2i", 0.1476, 0.585, 0.7354], ["O", "2i", 0.1763, 0.9237, 0.5915], ["O", "2i", 0.2491, 0.5575, 0.3911], ["O", "2i", 0.2513, 0.9273, 0.16], ["O", "2i", 0.2708, 0.1879, 0.7518], ["O", "2i", 0.4433, 0.2607, 0.2898]], "relaxed_in": "r²SCAN", "starting_structure": "a measured one from the Crystallography Open Database"}, "values": {"electronic_permittivity": 3.32, "refractive_index": 1.82, "principal_refractive_indices": [1.752, 1.845, 1.87], "birefringence": 0.117, "reflectance_below_the_gap": 0.085, "electronic_polarisability_Å3_per_formula_unit": 28.4, "electronic_permittivity_tensor": [[3.49, 0.01, 0.02], [0.01, 3.21, -0.16], [0.02, -0.16, 3.27]], "born_charges_e": [{"site": "Tm", "mean": 4.1, "tensor": [[4.28, -0.15, 0.12], [0.15, 3.78, 0.23], [-0.01, -0.01, 4.24]]}, {"site": "Cu", "mean": 2.09, "tensor": [[2.47, 0.03, -0.2], [-0.21, 1.8, -0.5], [-0.05, 0.03, 1.99]]}, {"site": "Te", "mean": 3.73, "tensor": [[4.33, 0.08, -0.01], [0.1, 3.51, -0.69], [0.14, -0.83, 3.33]]}, {"site": "S", "mean": 3.81, "tensor": [[3.55, -0.06, 0.41], [-0.24, 3.99, 0.59], [-0.1, 0.45, 3.87]]}, {"site": "O1", "mean": -1.69, "tensor": [[-1.31, 0.01, -0.21], [0.08, -1.59, -0.9], [-0.06, -0.83, -2.18]]}, {"site": "O2", "mean": -1.71, "tensor": [[-1.64, -0.16, -0.5], [-0.26, -2.21, -0.09], [-0.43, -0.02, -1.28]]}, {"site": "O3", "mean": -1.74, "tensor": [[-1.42, 0.22, -0.66], [0.3, -2.11, 0.42], [-0.58, 0.38, -1.68]]}, {"site": "O4", "mean": -1.97, "tensor": [[-1.68, 0.07, 0.87], [-0.39, -1.92, 0.82], [0.95, 0.45, -2.31]]}, {"site": "O5", "mean": -1.88, "tensor": [[-2.13, 0.66, 0.25], [0.47, -1.77, 0.25], [-0.15, 0.7, -1.75]]}, {"site": "O6", "mean": -1.98, "tensor": [[-2.76, -1.06, -0.75], [-0.57, -1.34, -0.09], [-0.35, -0.06, -1.84]]}, {"site": "O7", "mean": -1.7, "tensor": [[-2.45, 0.38, 0.57], [0.47, -1.25, -0.3], [0.59, -0.24, -1.4]]}]}, "ground_state": {"method": "r²SCAN", "program": "our DFT code", "energy_above_hull_meV_per_atom": 0, "magnetic_order_without_4f_moments": "antiferromagnetic"}, "notes_on_the_results": {"notes": ["The remaining notes are on the crystal's structure and ground state.", "Without a U, the gap in r²SCAN of a compound with moments on an open d shell can be several times too narrow."]}, "run_times": {"this_property": ["Our DFT code, HSE06 single point (42 atoms, 12 k-points, spin-polarised): 14 min on 16 vCPUs (Intel Xeon).", "Our DFT code, HSE06 DFPT permittivity and Born charges with their ground state (42 atoms, 12 k-points, spin-polarised): 38 min on 32 vCPUs (AMD EPYC).", "Together these used 24 vCPU-hours."]}}